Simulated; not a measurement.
{"formula": "NbO2F", "space_group": "Cc", "property": "surface energy and band edges", "of": {"face": "(0 0 1)", "terminations": ["OF (out of O2F), with Nb at 1.05 Å beneath it as cut", "O (out of O2F), with Nb at 1.21 Å beneath it as cut"]}, "method": {"name": "r²SCAN on a slab", "program": "dft"}, "notes": ["The cut shares one plane's atoms unevenly between the two sides, and a face that ends in a whole plane can have very different values.", "The cut breaks 7.7 Nb–O (1.87 to 2.05 Å) and 3.8 Nb–F (2.12 Å) bonds per nm², for the two new faces together.", "The slab's two sides differ, so its energy and stress are their means, and any pair of numbers is in the order of the terminations.", "The slab is bare and stoichiometric. A learned potential (PET-OMat) chose its cut.", "The remaining notes are on the crystal's structure and ground state.", "The gap in r²SCAN is typically 20 to 30% too narrow, by our tests."], "caution": "Some of these results are doubtful; see the notes after them.", "values": {"mean_surface_energy_J_per_m2": null, "ionisation_energy_eV": null, "electron_affinity_eV": null}, "structure": {"cell": {"a": 9.389, "b": 5.545, "c": 5.595, "beta": 125.55}, "sites": [["Nb", "4a", 0, 0.2183, 0], ["O", "4a", 0.0391, 0.0274, 0.7668], ["O", "4a", 0.2614, 0.3016, 0.2713], ["F", "4a", 0.4859, 0.0246, 0.7671]], "relaxed_in": "r²SCAN", "starting_structure": "a calculated one from the Materials Project", "slab": {"atoms": 40, "thickness_A": 22.8, "surface_cell": {"a": 5.45, "b": 5.45, "gamma": 118.9}}}, "ground_state": {"method": "r²SCAN", "program": "dft", "energy_above_hull_meV_per_atom": 37, "magnetic_order": "none"}, "notes_on_the_results": {"notes": ["As cut, the slab has an electric field inside, from a polar cut or from charge that passes between its sides, and it wasn't relaxed. Another termination of this face needn't have one. Such a field tilts a slab's levels, and makes its energy depend on its thickness. So its figures are unreliable, and none is given as a value.", "The remaining notes are on the crystal's structure and ground state.", "The crystal lies 37 meV per atom above another structure of this formula, one from our own calculations in space group P3_121."], "on_the_method": {"known_error": "None applies, since it gives no value."}}, "run_times": {"this_property": ["The learned potential PET-OMat, first guess at the structure, which DFT may not use (8 atoms): 10 s on 4 vCPUs (AMD EPYC).", "The learned potential PET-OMat, screening and relaxations of candidate slabs, 4 runs (at most 128 atoms): from 86 s (1 face) to 5.7 min (12 faces) on 16 vCPUs, summing to 12 min.", "r²SCAN single point, 19 runs: from 15 s (48 atoms, 6 k-points, cell with vacuum) to 5.0 min (80 atoms, 60 k-points, cell with vacuum) on 16 vCPUs (AMD EPYC), summing to 34 min.", "r²SCAN single point, 3 runs: from 7 s (8 atoms, 96 k-points) to 37 s (16 atoms, 144 k-points) on 4 vCPUs (AMD EPYC), summing to 67 s.", "r²SCAN single point (16 atoms, 72 k-points): 3 s on one H100 GPU.", "r²SCAN single point (16 atoms, 56 k-points): 9 s on 4 vCPUs (AMD EPYC 9R45).", "r²SCAN single point (48 atoms, 8 k-points, cell with vacuum): 15 s on 16 vCPUs (AMD EPYC).", "r²SCAN relaxation in a fixed cell, 4 runs (cell with vacuum): from 51 s (48 atoms, 6 k-points, 10 steps) to 3.7 min (80 atoms, 12 k-points, 14 steps) on 16 vCPUs (AMD EPYC), summing to 8.8 min.", "r²SCAN single point with band energies, 2 runs (80 atoms, bands at 22 k-points, cell with vacuum): 90 s (8 k-points) and 4.2 min (60 k-points) on 16 vCPUs (AMD EPYC).", "r²SCAN single point with band energies, 2 runs (8 atoms, bands at 1 k-point): 6 s (75 k-points) and 7 s (4×4×4 k-mesh) on 4 vCPUs (AMD EPYC).", "HSE06 single point with band energies (8 atoms, 75 k-points, bands at 4 k-points): 20 s on 16 vCPUs (Intel Xeon).", "HSE06 single point, 2 runs (48 atoms, cell with vacuum): 1.7 min (6 k-points) and 2.5 min (12 k-points) on 16 vCPUs (AMD EPYC).", "r²SCAN relaxation in a fixed cell (48 atoms, 6 k-points, cell with vacuum, 14 steps): 49 s on 16 vCPUs (AMD EPYC).", "Together these used 18 vCPU-hours and 3 s of an H100.", "These runs were for 5 cuts of its faces together."]}}